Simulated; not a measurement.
{"material": "amorphous Tb₀.₇P₀.₃O₁.₁N₀.₄₇ on GaN", "family": "amorphous insulators on GaN and silicon carbide", "design": {"channel": "GaN", "host": "Tb", "guest": "P", "share": 0.3, "nitrogen": 0.3}, "what": "band alignment of amorphous Tb₀.₇P₀.₃O₁.₁N₀.₄₇ on GaN(0001)", "method": "The line-up is the mean of 10 stacks in r²SCAN, and the insulator's edges are the median of 6 vibrating cells in dielectric-dependent PBE0. All were quenched with the learned potential PET-MAD. The channel's edges are HSE06's, with spin–orbit coupling. The code is our DFT code, but for the channel's lattice and spin–orbit shift and the permittivity, which are VASP's. The interfaces are abrupt, with no interlayer. A stack has a gap if r²SCAN gives it over 0.3 eV at its one k-point. The others are averaged in, and the barriers are unsound if they are the majority. The optical permittivity is from r²SCAN in VASP.", "check_against_measurements": {"summary": "Barriers for holes were compared with 18 photoemission values from three groups, mostly of simple oxides on GaN. A change of insulator within one group's values was 0.63 eV off, against 1.03 eV for predicting no change, but among the metal oxides alone it was hardly better than predicting no change. Barriers for electrons failed the same check (1.6 eV off, no better than no change), and oxynitrides, the interface's own dipole and the other properties are unchecked.", "properties": {"barrier for holes": {"bar": "missed, with an error in a change of 0.63 eV, where 0.5 was allowed and predicting no change gives 1.03", "least_change_taken_as_resolved": "0.65 eV"}}, "failed": {"barrier for electrons": "an error in a change of 1.63 eV, against a bar of 0.50 and 1.60 for predicting no change"}}, "known_limit": "Against 12 measured cases on GaN and SiC, ten of this method's conduction edges were within about 0.8 eV, as often high as low. MgO's was about 3 eV too low, and that of an oxide of Al and Ti 1.5 eV too high. So a change in the barrier for electrons between insulators was no better than predicting none. Where our DFT code holds a lanthanide's 4f shell in the core, it uses pslibrary's PAW files with an added f projector. That projector was set by agreement with VASP, so a repeat in VASP isn't wholly independent.", "caveats": ["The learned potential treated Tb as Y. DFT has Tb with its 4f shell in the core, so the edges leave out any 4f levels.", "By our own rule, a cell is partly crystallised if its cations' strongest Bragg peak is over half a perfect crystal's. Glassy ones have 0.15 to 0.4 of it, and some lie between.", "The hybrid's gaps of these glasses can miss those of real films by about 2 eV either way. Silica's is 9.9 eV against a measured 8.9 (Afanas'ev and Stesmans, 2000), and MgO's barriers on GaN are 2.3 eV for holes and 0.1 for electrons, against a measured 1.2 and 2.8 (Supardan and colleagues, 2019)."], "percent_of_stacks_with_a_gap": 100.0, "channel_gap_ev": 3.154, "values": {"electron_barrier_ev": 2.038, "hole_barrier_ev": -0.412, "insulator_gap_ev": 4.78, "density_g_cm3": 6.589, "optical_permittivity": 3.85}, "standard_errors_of_sampling": {"electron_barrier_ev": 0.19, "hole_barrier_ev": 0.206, "insulator_gap_ev": 0.196, "density_g_cm3": 0.051, "optical_permittivity": 0.035}, "partly_crystallised_but_counted_with_the_rest": {"stacks": "0 of 10", "cells_of_the_glass": "0 of 6"}, "definitions": "The barrier for holes is the channel's valence edge less the insulator's, and that for electrons is the insulator's conduction edge less the channel's. By our own rule, the glass's valence edge passes over one filled level for every 20 anions, which in oxides usually puts it 0.2 to 0.7 eV under the highest, and with nitrogen can put it further. Its conduction edge passes over up to as many empty levels that are spread over fewer than ten atoms.", "run_times": ["r²SCAN and HSE06 on the channel's crystal in our DFT code (4 atoms): 11 s on 16 vCPUs (Intel Xeon).", "melt, quench and vibrations of the glass with PET-MAD, 6 runs (103 atoms): 899 to 2,210 s each on 4 vCPUs (AMD EPYC, Intel Xeon).", "r²SCAN relaxation of the glass in our DFT code, 6 runs (103 atoms): 156 to 499 s each on 16 vCPUs (AMD EPYC, Intel Xeon).", "levels of the glass in our DFT code, once with HSE06 and twice with dielectric-dependent PBE0, 6 runs (103 atoms): 194 to 266 s each on 16 vCPUs (AMD EPYC).", "melt and quench of the insulator on the channel with PET-MAD, 10 runs (286 atoms): 1,397 to 1,764 s each on 16 vCPUs (AMD EPYC).", "r²SCAN relaxation of the stack in our DFT code, 10 runs (376 atoms): 423 to 1,496 s each on 16 vCPUs (AMD EPYC, Intel Xeon)."]}